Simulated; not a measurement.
{"formula": "Sb2S3", "space_group": "Pnma", "property": "a dopant's or impurity's charge states, levels and formation energy", "of": {"defect": "interstitial K"}, "series": ["Guests between the atoms in Sb2S3 (Pnma)", "K between the atoms in different crystals"], "results": {"r²SCAN+rVV10": {"method": {"name": "r²SCAN+rVV10 supercell at one k-point, searched from several starting structures in PBEsol, corrected for its size, and set against HSE06's band edges, with the energies of the states that are stable or nearly so from a larger supercell of 120 atoms at four k-points", "program": "VASP 6.6.1 for the supercells and the alignment of the band edges, and our DFT code for the host's permittivities, gap in HSE06 and competing phases, with our own scripts for the search, the relaxations and the size correction", "known_error": "As it's run here, against 10 measured levels of interstitials (all in Si or Ge), this method was 0.08 eV off on average, or 7% of the gap (18% at worst), where guessing mid-gap is 27% off. Any that it didn't find in the gap (2) count as at its edge. That passed our mark. The tests of the method as it's run here weren't blind: the calculation, and our rules for which values count, were refined after results on those cases had been seen, though nothing was fitted to them. Formation energies were checked only for 8 interstitial 3d metals in Si, and were 0.43 eV (16%) from measured ones on average, and mostly too low.", "formation_energies": "They are VASP's, all lowered by 0.01 eV, which is our DFT code's difference from it on single points at a charge of +1, each with its own elements. That is because VASP's PAW files here are lighter."}, "values": {"host_band_gap_in_HSE06_eV": 1.83, "stable_charges": [1], "further_charges_may_be_stable": true, "transition_levels": [], "formation_energy_with_fermi_level_in_mid_gap_eV": 1.43, "growth_for_these_energies": {"favours_the_defect": "most", "chemical_potentials_from_elements_at_0_K_eV": {"K": -2.58}, "in_equilibrium_with": ["elemental Sb", "solid KSb₅S₈ from the Materials Project"]}}, "bader_charges": {"method": "Bader's partition of r²SCAN+rVV10's density in our DFT code, on VASP's structures and spins, in units of e. They are usually much smaller than formal charges.", "by_the_cell's_charge": {"+1": {"guest": 0.75, "nearest_neighbours": [{"element": "Sb", "count": 3, "mean_charge": 1.22, "in_the_perfect_crystal": 1.28}, {"element": "S", "count": 6, "mean_charge": -0.89, "in_the_perfect_crystal": -0.85}]}, "−1": {"guest": 0.76, "nearest_neighbours": [{"element": "Sb", "count": 3, "mean_charge": 1.04, "in_the_perfect_crystal": 1.28}, {"element": "S", "count": 6, "mean_charge": -0.91, "in_the_perfect_crystal": -0.85}]}}}, "second_code": {"method": "Our DFT code repeated the stable states in r²SCAN+rVV10 as single points on VASP's structures and spins, with its own PAW files and its own energies of the elements. It then searched each for a lower electronic state, with the spin free and the atoms held. The structures, the band edges, any change in a larger supercell and any hydrogen-like estimate are taken from the first calculation, so those aren't checked.", "formation_energy_from_the_elements_in_mid_gap": {"VASP_eV": -1.14, "dft_eV": -1.16, "difference_as_percent": -1.3}, "search_by_charge": {"+1": "It found no state more than 0.05 eV lower.", "−1": "It found no state more than 0.05 eV lower."}}}, "HSE06": {"method": {"name": "HSE06 supercell at one k-point, with the atoms relaxed from where r²SCAN+rVV10 left them after a search in PBEsol, and corrected for its size, with r²SCAN+rVV10's changes of energy in a larger supercell of 120 atoms at four k-points", "program": "Our DFT code, after the semilocal runs in VASP 6.6.1, with our own scripts for the search, the relaxations and the size correction", "known_error": "As it's run here, against 9 measured levels of interstitials (all in Si or Ge), this method was 0.13 eV off on average, or 12% of the gap (28% at worst), where guessing mid-gap is 26% off. Any that it didn't find in the gap (2) count as at its edge. That missed our pass mark, since it lacked over a fifth of the levels. It gave no value for 1 more. The tests of the method as it's run here weren't blind: the calculation, and our rules for which values count, were refined after results on those cases had been seen, though nothing was fitted to them."}, "values": {"host_band_gap_eV": 1.84, "stable_charges": [1], "further_charges_may_be_stable": true, "transition_levels": []}}, "DD-RSH-CAM": {"method": {"name": "DD-RSH-CAM supercell at one k-point, with the atoms relaxed from where r²SCAN+rVV10 left them after a search in PBEsol, and corrected for its size, with r²SCAN+rVV10's changes of energy in a larger supercell of 120 atoms at four k-points", "program": "Our DFT code, after the semilocal runs in VASP 6.6.1, with our own scripts for the search, the relaxations and the size correction", "known_error": "As it's run here, against 9 measured levels of interstitials (all in Si or Ge), this method was 0.23 eV off on average, or 20% of the gap (54% at worst), and mostly too high, where guessing mid-gap is 26% off. Any that it didn't find in the gap (2) count as at its edge. That missed our pass mark, since it lacked over a fifth of the levels. It gave no value for 1 more. The tests of the method as it's run here weren't blind: the calculation, and our rules for which values count, were refined after results on those cases had been seen, though nothing was fitted to them."}, "values": {"host_band_gap_eV": 1.81, "stable_charges": [1], "further_charges_may_be_stable": true, "transition_levels": []}}}, "formation_energy_from_the_elements_in_mid_gap": {"about": "The guest comes from its element at 0 K, and any atom that it replaces returns to its own, so no compound limits their chemical potentials. The Fermi level is in the middle of HSE06's gap, and each method has its own lowest charge there. The elements have r²SCAN's structures and magnetic orders in each method, but for weak moments and moves worth under 0.05 eV, and any change that r²SCAN found in a larger supercell is added in each. Unless it's noted otherwise, the r²SCAN and rev-vdW-DF2 values are VASP's, shifted by our DFT code's difference from it on single points in r²SCAN. The HSE06 value comes from the same code and supercells as its levels, with no dispersion forces. The rev-vdW-DF2 value comes from single points in VASP on r²SCAN's structures and spins, at each charge within 0.5 eV of the lowest in r²SCAN. HSE06's and rev-vdW-DF2's formation energies haven't been checked against measurements.", "r²SCAN+rVV10": {"program": "VASP, shifted towards our DFT code", "charge": 1, "energy_eV": -1.16}, "HSE06": {"program": "our DFT code", "charge": 1, "energy_eV": -0.81, "by_charge_with_fermi_level_at_valence_band_top_eV": {"+1": -1.73}}, "rev-vdW-DF2": {"program": "VASP, shifted towards our DFT code", "charge": 1, "energy_eV": -0.86}, "agreement": {"on_the_sign": "they agree", "spread_as_percent_of_the_mean_size": 37}}, "explaining_quantities": {"about": "These are for the first supercell, and the charges that came out stable, except those whose energy is only an estimate. Each functional relaxes from the last one's structure, and stops once it's predicted to gain under 8 meV more (16 in r²SCAN, after its first step), so distances may be a few hundredths of an Å off its own minimum, or still the last one's. One k-point can split bonds that should be equal, by as much as 6% for a soft centre in a narrow gap, and so a splitting of that size doesn't show a real distortion. A guest's move off its site may be false too. Orbitals are Kohn–Sham ones at the supercell's one k-point, which misses the band edges, and count from that functional's own valence-band top with no correction for the cell's charge, so they aren't transition levels. The nearest atoms needn't all be bonded.", "host_band_edges_on_r²SCAN+rVV10's_structure_with_the_mean_potentials_aligned": {"r²SCAN+rVV10": {"valence_band_top_eV": 0.0, "conduction_band_bottom_eV": 1.45}, "HSE06": {"valence_band_top_eV": -0.23, "conduction_band_bottom_eV": 1.6}}, "host_static_permittivity_in_r²SCAN_principal_values": [11.1, 76.5, 126.2], "r²SCAN+rVV10": {"moments_and_shares": "within VASP's atomic spheres", "by_charge": {"+1": {"nearest_atoms_Å": {"S": [2.87, 2.87, 2.97, 3.04, 3.07, 3.25], "Sb": [3.09, 3.1, 3.14]}, "largest_move_of_a_host_atom_Å": 0.43, "the_cell's_moment_μB": 0, "highest_filled_orbital": {"eV": -0.13, "percent_on_the_guest": 0}, "lowest_empty_orbital": {"eV": 1.73, "percent_on_the_guest": 0}}, "-1": {"is_settled": false, "nearest_atoms_Å": {"S": [2.84, 2.89, 2.94, 3.07, 3.35, 3.35], "Sb": [3.15, 3.3, 3.31]}, "largest_move_of_a_host_atom_Å": 1.26, "the_cell's_moment_μB": 0, "highest_filled_orbital": {"eV": 0.62, "percent_on_the_guest": 1}, "lowest_empty_orbital": {"eV": 1.74, "percent_on_the_guest": 1}}}}, "HSE06": {"moments_and_shares": "Hirshfeld's and Voronoi's, in our DFT code", "by_charge": {"+1": {"nearest_atoms_Å": {"S": [2.87, 2.88, 2.98, 3.07, 3.09, 3.27], "Sb": [3.11, 3.11, 3.16]}, "largest_move_of_a_host_atom_Å": 0.44, "the_cell's_moment_μB": 0, "highest_filled_orbital": {"eV": -0.19, "percent_on_the_guest": 0}, "lowest_empty_orbital": {"eV": 2.16, "percent_on_the_guest": 0}}, "-1": {"is_settled": false, "nearest_atoms_Å": {"S": [2.85, 2.93, 2.95, 3.04, 3.3, 3.37], "Sb": [3.16, 3.34, 3.35]}, "largest_move_of_a_host_atom_Å": 1.21, "the_cell's_moment_μB": 0, "highest_filled_orbital": {"eV": 0.54, "percent_on_the_guest": 1}, "lowest_empty_orbital": {"eV": 2.23, "percent_on_the_guest": 0}}}}, "DD-RSH-CAM": {"moments_and_shares": "Hirshfeld's and Voronoi's, in our DFT code", "by_charge": {"+1": {"nearest_atoms_Å": {"S": [2.87, 2.87, 2.97, 3.06, 3.09, 3.27], "Sb": [3.11, 3.11, 3.15]}, "largest_move_of_a_host_atom_Å": 0.43, "the_cell's_moment_μB": 0, "highest_filled_orbital": {"eV": -0.2, "percent_on_the_guest": 0}, "lowest_empty_orbital": {"eV": 2.14, "percent_on_the_guest": 0}}, "-1": {"is_settled": false, "nearest_atoms_Å": {"S": [2.85, 2.91, 2.95, 3.05, 3.32, 3.36], "Sb": [3.16, 3.33, 3.33]}, "largest_move_of_a_host_atom_Å": 1.21, "the_cell's_moment_μB": 0, "highest_filled_orbital": {"percent_on_the_guest": 1}, "lowest_empty_orbital": {"eV": 2.21, "percent_on_the_guest": 0}}}}}, "structure": {"host": {"relaxed_in": "r²SCAN+rVV10", "relaxed_by": "our DFT code", "cell": {"a": 11.467, "b": 3.841, "c": 11.223}, "sites": [["Sb", "4c", 0.029, 0.25, 0.1735], ["Sb", "4c", 0.3524, 0.25, 0.9652], ["S", "4c", 0.0497, 0.25, 0.6223], ["S", "4c", 0.2047, 0.25, 0.3092], ["S", "4c", 0.3759, 0.25, 0.561]], "starting_structure": "a calculated one from the Materials Project"}, "defect_in_r²SCAN+rVV10": {"supercell_vectors_Å": [[0.0, 0.0, -11.223], [0.0, -11.467, 0.0], [-11.522, 0.0, 0.0]], "the_16_nearest_atoms_from_the_guest_by_charge_Å": {"+1": [["S", 2.05, 1.95, 0.45], ["S", -2.06, 1.95, 0.43], ["S", 0.0, -1.19, 2.72], ["S", -1.91, -0.15, -2.37], ["S", 1.94, -0.15, -2.37], ["Sb", 2.02, -2.29, 0.45], ["Sb", -2.06, -2.27, 0.45], ["Sb", -0.03, 2.78, -1.46], ["S", -0.02, -3.11, -0.93], ["Sb", 0.02, -1.29, -3.6], ["S", 0.01, 2.64, 3.17], ["Sb", 1.92, 0.02, 4.35], ["Sb", -1.92, 0.02, 4.35], ["Sb", 3.86, 2.5, -1.26], ["S", -3.83, -1.17, 2.6], ["S", 3.83, -1.17, 2.61]], "-1, not settled": [["S", -1.77, -2.2, -0.28], ["S", 0.37, 0.93, -2.71], ["S", -1.6, 0.14, 2.46], ["S", 2.28, -2.03, -0.36], ["Sb", 2.5, 1.89, -0.3], ["Sb", -1.55, 2.89, 0.33], ["Sb", 0.24, -2.85, 1.68], ["S", 2.29, -0.14, 2.44], ["S", 1.0, 2.89, 1.36], ["Sb", 0.4, 1.1, 3.72], ["S", 0.27, -2.81, -3.09], ["S", -3.35, 0.86, -2.53], ["Sb", -1.52, -0.25, -4.3], ["Sb", -3.58, -2.72, 1.49], ["S", -1.52, 4.06, -1.91], ["Sb", -1.64, -4.04, -1.99]]}}}, "notes": {"on all the methods": ["Charges from +1 to −1 were calculated, in a supercell of 60 atoms whose images lie 11.2 Å apart. There, at one mean-value k-point, away from Γ, VASP relaxed 90 defect structures with PBEsol, and then, with r²SCAN+rVV10, the best at each charge that the defect held. A relaxation stops, often at its first step in the second functional, once it is predicted to gain under 4 meV more in the first or 8 meV in the second (16 after its first step), and that gain is counted. One that runs out of steps may have up to 50 meV left. The size correction (after Kumagai and Oba) uses a static permittivity of 11 to 126 by axis. Of the structures in PBEsol, 60 began from random places, at charges of +1, 0 and −1, and 16 of these came to no usable end. An earlier best structure at each such charge was also relaxed further in PBEsol, towards a tolerance of 0.2 meV. Where PBEsol left other forms near the best there, the lowest few were relaxed in r²SCAN+rVV10 too. Last, one in PBEsol began from the best structure of a nearby charge. That stage, with its finds carried to nearby charges, lowered the first supercell's own state by 0.34 eV at 0 and 0.26 eV at −1. Since the first supercell's size can decide between close structures, one more of them, at a charge of +1, was relaxed in r²SCAN+rVV10 in a larger one too. No clearly lower state came of that.", "At a charge of −1 at least one starting structure didn't settle, or moved atoms too far out for this cell, and is left out. At a charge of −1 the defect has more electrons than its kind usually holds. The extra electrons may be trapped on the host's atoms beside it, and no run shows whether they would be lower if trapped far away.", "Only its likeliest places and some random ones were calculated, so a lower one may have been missed.", "A guest that takes a host atom's site, and leaves that atom between the others, can count as this defect too, but the search often misses such forms. The values aren't compared with those of the two as separate defects, which may cost less.", "Only the nearest neighbours are listed, so longer bonds may be left out.", "Every value leaves out spin–orbit coupling, which in r²SCAN+rVV10 narrows the host's gap by 0.06 eV (4%).", "The host was relaxed with its symmetry kept. On a coarser k-mesh that both codes took, VASP's gap with the supercell's PAW files differs from our DFT code's in HSE06 by −0.042 eV (−2.3%), and in DD-RSH-CAM by −0.082 eV (−4.5%). The conduction-band bottom is set by our DFT code's gap, so depths below it from VASP's cells would change by as much against VASP's own.", "DD-RSH-CAM's share of exact exchange comes from the electronic permittivity in r²SCAN, and wasn't made self-consistent. Fitted to the screening in the random-phase approximation on r²SCAN's bands, its inverse range is 1.24 Å⁻¹.", "The search can still miss a lower structure. In 91 settled defects of a random sample, twelve further random starting structures at each charge that they held lowered the least energy at some Fermi level by over 0.1 eV in 11, in r²SCAN's first supercell. The median of those falls was 0.4 eV (17% of the gap), and the largest 1.9 eV. Counting unstable charges too, 27 of 424 states fell by over 0.1 eV. This record's search had one more round than was tested there, and how often that still misses a structure wasn't measured.", "At a charge of 0 and −1, the search's last stage replaced its earlier state, for a gain of under 0.5 eV. That earlier state could still be the lower in a larger supercell or a hybrid.", "To scale any error here, 0.1 eV is 5.5% of this crystal's gap in HSE06. The tests and other runs of ours that the methods' notes cite mostly used earlier builds of the programs."], "on r²SCAN+rVV10": ["Aligned by the mean electrostatic potential, HSE06's valence-band top lies 0.23 eV below r²SCAN+rVV10's, and its conduction-band bottom 0.15 eV above r²SCAN+rVV10's, whose gap is 1.45 eV with the supercell's settings. Unless it is said below, a deep level stays put while those edges move, so its depth changes by that edge's shift.", "With r²SCAN+rVV10, VASP also relaxed the states that are stable or nearly so in a larger supercell, of 120 atoms whose images lie 16.0 Å apart, and corrected them likewise. That changed their energies by −0.02 eV at +1, −0.15 eV at 0 and −0.04 eV at −1. In that cell they and the perfect crystal were last relaxed with four k-points in place of one, which by itself changed their energies by up to 0.02 eV. The results include those changes, while the structures and the relaxation that follows a capture are the first cell's. Any other charge takes the change of the nearest one that was repeated. Counting from the valence-band top, the first cell alone gave (+1/−1) at 1.50 eV. Not all of that is settled.", "At a charge of +1, it has 6 S at 2.87 to 3.25 Å and 3 Sb at 3.09 to 3.14 Å. At a charge of −1, it has 6 S at 2.84 to 3.35 Å and 3 Sb at 3.15 to 3.31 Å, and one Sb atom has moved 1.3 Å away from it.", "From its element at 0 K, whatever else that would form, it costs 2.58 eV less.", "The following capture's numbers are only for information, and aren't settled, since the energy of one of its two charges isn't. At a charge of −1 the defect can capture a hole from the valence-band top, which frees 1.24 eV. The atoms then move, by 6.1 amu^½ Å in mass-weighted distance, and give 0.41 eV to phonons, so the emission peaks at 0.82 eV. Of that relaxation, 0.08 eV is the correction for the cell's size, mostly for the ions' polarisation beyond it. The motion and its forces are only those within the cell. By the forces that set off that motion, the phonons' mean energy is 18 meV, and so the Huang–Rhys factor is 22. That makes the band 0.21 eV wide at half its height in the cold, and 0.35 eV at 300 K. The two states' parabolas cross 0.41 eV up, which is the classical barrier to capture without light. Any error in HSE06's gap passes into these energies. This capture is at the level (0/−1), 1.24 eV above the valence-band top and 0.59 eV below the conduction-band bottom. That isn't among the levels above, since the state at a charge of 0 misses being stable by 0.25 eV where it comes nearest. In that state, with one unpaired electron and 40% of the atoms' spin on one Sb, it has 6 S at 2.85 to 3.30 Å and 3 Sb at 3.13 to 3.21 Å, and one Sb atom has moved 0.9 Å away from it.", "A charge more negative than 0 would be unusual for this defect, and isn't counted. Whether a charge more negative than +1 is stable isn't known, since that turns on an energy that this method can't give.", "These numbers aren't settled, and are only for information. With the Fermi level at the valence-band top, the formation energy came out at 2.26 eV at a charge of 0 and 3.49 eV at −1. Counted from the valence-band top, the runs put the level (+1/−1) at 1.49 eV.", "The supercell's shape and volume were held, and the strain around this K reaches its images, so the formation energies may be too high or too low.", "The chemical potentials rest on energies at 0 K in r²SCAN+rVV10, by our DFT code, of the elements, the host and any competing phases, each relaxed within its symmetry and searched for lower magnetic states in small cells. Those phases were picked from lists of known and predicted crystals by earlier calculations and learned potentials' estimates, so one may have been missed. Unmeasured cells that seem to be only the host with a little of the guest weren't counted."], "on HSE06": ["Our DFT code then relaxed the perfect cell and three of the defect's structures in HSE06, on the same lattice but without dispersion forces. The perfect cell's atoms moved by up to 0.03 Å, which gained 0.14 eV, and the defect's structures were given the same moves beforehand. The valence-band top and the gap of 1.84 eV are HSE06's by our DFT code for the crystal's own cell, whose atoms were relaxed likewise, but on a k-mesh and with its symmetry kept. That widened the gap by 0.01 eV.", "The study in r²SCAN has these doubts. A charge more negative than 0 would be unusual for this defect, and isn't counted. Whether a charge more negative than +1 is stable isn't known, since that turns on an energy that this method can't give. The hybrid started only from its structures, so a level beside a charge of −1 isn't settled here either.", "At each structure's end our DFT code searched for a lower electronic state, with the net spin free. The atoms were held in that search, so it can miss a state that is lower only once they have moved. For the states that count it found none more than 0.03 eV lower.", "With r²SCAN+rVV10, VASP also relaxed the states that are stable or nearly so in a larger supercell, of 120 atoms whose images lie 16.0 Å apart, and corrected them likewise. That changed their energies by −0.02 eV at +1, −0.15 eV at 0 and −0.04 eV at −1. In that cell they and the perfect crystal were last relaxed with four k-points in place of one, which by itself changed their energies by up to 0.02 eV. HSE06 wasn't run in that cell, and its energies at those charges are given the same changes. Any other charge takes the change of the nearest one that was repeated.", "As the Fermi level rises through the gap, the defect's charge seems to go from +1 to −1. (+1/−1) isn't settled, and came out 1.52 eV above the valence-band top and 0.31 eV below the conduction-band bottom. It takes more than one electron at once (negative U), and there the charge 0 lies 0.27 eV higher.", "Counting from the valence-band top, the study from r²SCAN+rVV10's energies, in HSE06's gap of 1.83 eV on r²SCAN's structure, has (+1/−1) at 1.49 eV. Not all of that study's levels are settled.", "At a charge of +1, it has 6 S at 2.87 to 3.27 Å and 3 Sb at 3.11 to 3.16 Å. At a charge of −1, it has 6 S at 2.85 to 3.37 Å and 3 Sb at 3.16 to 3.35 Å, and one Sb atom has moved 1.2 Å away from it.", "The defect's own relaxation in HSE06 gained 0.03 eV at +1, 0.07 eV at 0 and 0.07 eV at −1.", "The following capture's numbers are only for information, and aren't settled, since one of its two states isn't counted as stable. At a charge of −1 the defect can capture a hole from the valence-band top, which frees 1.25 eV. The atoms then move, by 8.5 amu^½ Å in mass-weighted distance, and give 0.58 eV to phonons, so the emission peaks at 0.67 eV. Of that relaxation, 0.08 eV is the correction for the cell's size, mostly for the ions' polarisation beyond it. The motion and its forces are only those within the cell. By the forces that set off that motion, the phonons' mean energy is 17 meV, and so the Huang–Rhys factor is 34. That makes the band 0.23 eV wide at half its height in the cold, and 0.41 eV at 300 K. The two states' parabolas cross 0.20 eV up, which is the classical barrier to capture without light. Any error in HSE06's gap passes into these energies. This capture is at the level (0/−1), 1.25 eV above the valence-band top and 0.59 eV below the conduction-band bottom. That isn't among the levels above, since the state at a charge of 0 misses being stable by 0.27 eV where it comes nearest. In that state, with one unpaired electron and 41% of the atoms' spin on one Sb, it has 6 S at 2.86 to 3.36 Å and 3 Sb at 3.15 to 3.22 Å."], "on DD-RSH-CAM": ["Our DFT code then relaxed the perfect cell and three of the defect's structures in DD-RSH-CAM, on the same lattice but without dispersion forces. The perfect cell's atoms moved by up to 0.03 Å, which gained 0.10 eV, and the defect's structures were given the same moves beforehand. The valence-band top and the gap of 1.81 eV are DD-RSH-CAM's by our DFT code for the crystal's own cell, whose atoms were relaxed likewise, but on a k-mesh and with its symmetry kept. That widened the gap by 0.01 eV. DD-RSH-CAM's share of exact exchange falls from 100% at short range to 9% at long range, which is the inverse of the crystal's electronic permittivity, and is half way between at 0.4 Å.", "The study in r²SCAN has these doubts. A charge more negative than 0 would be unusual for this defect, and isn't counted. Whether a charge more negative than +1 is stable isn't known, since that turns on an energy that this method can't give. The hybrid started only from its structures, so a level beside a charge of −1 isn't settled here either.", "At each structure's end our DFT code searched for a lower electronic state, with the net spin free. The atoms were held in that search, so it can miss a state that is lower only once they have moved. For the states that count it found none more than 0.03 eV lower.", "With r²SCAN+rVV10, VASP also relaxed the states that are stable or nearly so in a larger supercell, of 120 atoms whose images lie 16.0 Å apart, and corrected them likewise. That changed their energies by −0.02 eV at +1, −0.15 eV at 0 and −0.04 eV at −1. In that cell they and the perfect crystal were last relaxed with four k-points in place of one, which by itself changed their energies by up to 0.02 eV. DD-RSH-CAM wasn't run in that cell, and its energies at those charges are given the same changes. Any other charge takes the change of the nearest one that was repeated.", "As the Fermi level rises through the gap, the defect's charge seems to go from +1 to −1. (+1/−1) isn't settled, and came out 1.52 eV above the valence-band top and 0.30 eV below the conduction-band bottom. It takes more than one electron at once (negative U), and there the charge 0 lies 0.26 eV higher.", "Counting from the valence-band top, the study from r²SCAN+rVV10's energies, in HSE06's gap of 1.8 eV, has (+1/−1) at 1.49 eV. That puts (+1/−1) 0.34 eV below HSE06's conduction-band bottom. Not all of that study's levels are settled.", "At a charge of +1, it has 6 S at 2.87 to 3.27 Å and 3 Sb at 3.11 to 3.15 Å. At a charge of −1, it has 6 S at 2.85 to 3.36 Å and 3 Sb at 3.16 to 3.33 Å, and one Sb atom has moved 1.2 Å away from it.", "The defect's own relaxation in DD-RSH-CAM gained 0.02 eV at +1, 0.05 eV at 0 and 0.05 eV at −1.", "The following capture's numbers are only for information, and aren't settled, since one of its two states isn't counted as stable. At a charge of −1 the defect can capture a hole from the valence-band top, which frees 1.25 eV. The atoms then move, by 7.5 amu^½ Å in mass-weighted distance, and give 0.52 eV to phonons, so the emission peaks at 0.74 eV. Of that relaxation, 0.08 eV is the correction for the cell's size, mostly for the ions' polarisation beyond it. The motion and its forces are only those within the cell. By the forces that set off that motion, the phonons' mean energy is 18 meV, and so the Huang–Rhys factor is 29. That makes the band 0.22 eV wide at half its height in the cold, and 0.39 eV at 300 K. The two states' parabolas cross 0.26 eV up, which is the classical barrier to capture without light. Any error in DD-RSH-CAM's gap passes into these energies. This capture is at the level (0/−1), 1.25 eV above the valence-band top and 0.56 eV below the conduction-band bottom. That isn't among the levels above, since the state at a charge of 0 misses being stable by 0.26 eV where it comes nearest. In that state, with one unpaired electron and 39% of the atoms' spin on one Sb, it has 6 S at 2.85 to 3.34 Å and 3 Sb at 3.15 to 3.22 Å, and one Sb atom has moved 0.8 Å away from it."]}, "run_times": ["HSE06 single point, with a search for lower states, in our DFT code, 2 runs (60 to 61 atoms): 132 to 252 s each on 8 vCPUs (AMD EPYC, Intel Xeon).", "HSE06 relaxation, with a search for lower states, in our DFT code (60 atoms): 11 s on one H100.", "HSE06 band edges of the host in our DFT code, 2 runs (20 atoms): 21 to 49 s each on 16 vCPUs (AMD EPYC, Intel Xeon).", "HSE06 relaxation of the host's own cell in our DFT code (20 atoms): 162 s on 8 vCPUs (Intel Xeon).", "HSE06 relaxation, with a search for lower states, in our DFT code, 3 runs (61 atoms): 519 to 816 s each on 8 vCPUs (AMD EPYC, Intel Xeon).", "DD-RSH-CAM single point, with a search for lower states, in our DFT code, 2 runs (60 to 61 atoms): 189 to 508 s each on 8 vCPUs (AMD EPYC, Intel Xeon).", "DD-RSH-CAM relaxation, with a search for lower states, in our DFT code, 4 runs (60 to 61 atoms): 157 to 1,472 s each on 8 vCPUs (AMD EPYC, Intel Xeon).", "DD-RSH-CAM band edges of the host in our DFT code, 2 runs (20 atoms): 25 to 55 s each on 16 vCPUs (AMD EPYC, Intel Xeon).", "DD-RSH-CAM relaxation of the host's own cell in our DFT code (20 atoms): 129 s on 8 vCPUs (AMD EPYC).", "HSE06 single point of a reference in our DFT code (1 atoms): 9 s on 8 vCPUs (AMD EPYC).", "r²SCAN+rVV10 single point, with a search for lower states, in our DFT code, 3 runs (60 to 61 atoms): 30 to 120 s each on 8 vCPUs (AMD EPYC, Intel Xeon).", "r²SCAN+rVV10 single point of a reference in our DFT code (1 atoms): 5 s on 8 vCPUs (Intel Xeon)."]}